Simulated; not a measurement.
{"formula": "Ba2Pd3CuGa4", "space_group": "P-4m2", "property": "plasma frequency and Fermi velocity", "method": {"name": "r²SCAN", "program": "The DFT code and BoltzTraP2 26.3.1", "known_error": "In our tests on 28 metals, its plasma frequencies missed the measured ones by 13% in the median and were mostly too high, most of all in the magnets Fe and FeSn, at 1.7 and 2.6 times the measured."}, "notes": ["BoltzTraP2 interpolated the bands from 654 irreducible k-points. The sums over the Fermi surface are at 300 K, without spin–orbit coupling. The plasma frequency is Drude's, unscreened. All electrons are taken to have one mean free path λ, which isn't calculated. Correlations that make electrons heavier are left out."], "values": {"plasma_frequency_eV": 4.52, "rms_fermi_velocity_1e5_m_per_s": 5.84, "resistivity_times_mean_free_path_1e-16_ohm_m2": 14.5, "lowest_plasma_frequency_eV": 3.25, "highest_plasma_frequency_eV": 5.04, "resistivity_times_mean_free_path_along_best_axis_1e-16_ohm_m2": 11.5, "resistivity_times_mean_free_path_along_worst_axis_1e-16_ohm_m2": 30.0}, "structure": {"cell": {"a": 4.501, "c": 10.424}, "sites": [["Ba", "2g", 0, 0.5, 0.2456], ["Pd", "1a", 0, 0, 0], ["Pd", "2g", 0, 0.5, 0.6259], ["Cu", "1b", 0.5, 0.5, 0], ["Ga", "1c", 0.5, 0.5, 0.5], ["Ga", "1d", 0, 0, 0.5], ["Ga", "2g", 0, 0.5, 0.8886]], "relaxed_in": "r²SCAN", "starting_structure": "a calculated one from the Alexandria database"}, "ground_state": {"method": "r²SCAN", "program": "dft", "energy_above_hull_meV_per_atom": 59, "magnetic_order": "none"}, "notes_on_the_results": {"notes": ["The plasma frequency is 5.04 eV in the ab plane and 3.25 along c, with a root mean square of 4.52. On their own k-mesh, these sums have 0.48 states per eV and atom at the Fermi level.", "The resistivity times λ is 11.5 × 10⁻¹⁶ Ω m² in the ab plane and 30.0 along c, with a harmonic mean of 14.5."]}, "run_times": {"this_property": ["r²SCAN single point with band energies (10 atoms, 216 k-points, bands at 50 k-points): 45 s on 4 vCPUs (Intel Xeon).", "r²SCAN single point with band energies, 6 runs (10 atoms, 216 k-points): from 17 s (bands at 105 k-points) to 40 s (bands at 654 k-points) on 16 vCPUs (AMD EPYC), summing to 3.3 min.", "BoltzTraP2, band interpolation and Boltzmann transport, 4 runs (10 atoms): from 5 s (8 bands, 50 irreducible k-points) to 10 s (9 bands, 654 irreducible k-points) on 4 vCPUs (AMD EPYC), summing to 27 s.", "Together these used 57 vCPU-minutes."]}}